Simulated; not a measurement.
{"formula": "SrSn5Se6", "space_group": "C2/m", "property": "electric field gradients and quadrupole couplings", "method": {"name": "r²SCAN+rVV10", "program": "dft", "known_error": "In our tests on 74 crystals, 83 quadrupole couplings of various elements lay typically 10% from the measured ones, and within 25% four times in five, though small ones can be far off."}, "notes": ["The gradients are for atoms at rest. Vzz is the tensor's principal value of largest size. A coupling is the size of eQVzz/h, for the isotope's tabulated quadrupole moment Q (Stone, IAEA, INDC(NDS)-0833, 2021). A site's number counts its element's sites in the structure's order.", "Spin–orbit coupling is left out, which can move the gradients at and beside Sn. In our tests it moved some heavy elements' by next to nothing, and Bi's in Bi₂Se₃ by over half."], "caution": "The crystal's structure or ground state is in some doubt; see the notes after the results.", "structure": {"cell": {"a": 7.409, "b": 12.823, "c": 7.404, "beta": 109.45}, "sites": [["Sr", "2a", 0, 0, 0], ["Sn", "2d", 0, 0.5, 0.5], ["Sn", "4g", 0, 0.3336, 0], ["Sn", "4h", 0, 0.1654, 0.5], ["Se", "4i", 0.2559, 0, 0.7498], ["Se", "8j", 0.2463, 0.3305, 0.7471]], "relaxed_in": "r²SCAN+rVV10", "starting_structure": "a calculated one from the Alexandria database"}, "values": {"sites": {"Sr": {"Vzz_1e21_V_per_m2": -0.26, "asymmetry": 0.16, "Vzz_axis": "at 22° to its shortest bond (to Se)", "isotope": "87Sr", "quadrupole_coupling_size_MHz": 1.95, "highest_NQR_line_MHz": 0.325}, "Sn1": {"Vzz_1e21_V_per_m2": 2.56, "asymmetry": 0.3}, "Sn2": {"Vzz_1e21_V_per_m2": -0.35, "asymmetry": 0.61}, "Sn3": {"Vzz_1e21_V_per_m2": -1.51, "asymmetry": 0.05}, "Se1": {"Vzz_1e21_V_per_m2": -9.49, "asymmetry": 0.02}, "Se2": {"Vzz_1e21_V_per_m2": -9.37, "asymmetry": 0.03}}}, "ground_state": {"method": "r²SCAN+rVV10", "program": "dft", "energy_above_hull_meV_per_atom": 57, "magnetic_order": "none"}, "notes_on_the_results": {"notes": ["The remaining notes are on the crystal's structure and ground state.", "In r²SCAN+rVV10, a gap as narrow as this crystal's is often half the real one, or less."]}, "run_times": {"this_property": ["r²SCAN+rVV10 single point with electric field gradients (12 atoms, 5×5×5 k-mesh): 9 s on 16 vCPUs (AMD EPYC)."]}}